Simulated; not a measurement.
{"formula": "WPt12Ga3", "space_group": "P4/mmm", "property": "Bader charges", "method": {"name": "r²SCAN, with Bader's analysis of the density", "program": "our DFT code", "known_error": "In our tests on over 100 crystals, our DFT code's and VASP's mean charges of an element differed by 0.01 e in the median, and by about 0.3 e at most, in perchlorates, where our DFT code's match a calculation with all the electrons."}, "notes": ["Sites are numbered by element in the order of the structure's list, and are given only where an element's atoms differ by 0.05 e or more.", "A Bader charge is not an oxidation state: in a salt it's usually smaller, and in an alloy it also counts how the atoms share the space.", "Our own script averages the atoms' charges, and gives any maximum of the density on a bond between two like atoms of a non-metal or metalloid to those atoms.", "Electrons between the atoms, as in an electride, count as an atom's unless the density has a maximum there.", "The values leave out spin–orbit coupling."], "caution": "The crystal's structure or ground state is in some doubt; see the notes after the results.", "values": {"mean_charges_e": {"W": 1.46, "Pt": -0.36, "Ga": 0.96}, "charges_of_unlike_sites_e": {"Pt1": -0.39, "Pt2": -0.33, "Pt3": -0.37, "Pt4": -0.36, "Pt5": -0.36}, "mean_basin_volumes_Å3": {"W": 12.3, "Pt": 16.4, "Ga": 10.5}}, "structure": {"cell": {"a": 3.922, "c": 15.677}, "sites": [["W", "1a", 0, 0, 0], ["Pt", "1c", 0.5, 0.5, 0], ["Pt", "1d", 0.5, 0.5, 0.5], ["Pt", "2h", 0.5, 0.5, 0.2481], ["Pt", "4i", 0, 0.5, 0.1219], ["Pt", "4i", 0, 0.5, 0.3757], ["Ga", "1b", 0, 0, 0.5], ["Ga", "2g", 0, 0, 0.26]], "relaxed_in": "r²SCAN", "starting_structure": "a calculated one from the Alexandria database"}, "ground_state": {"method": "r²SCAN", "program": "our DFT code", "energy_above_hull_meV_per_atom": 16, "magnetic_order": "ferromagnetic", "kind_of_order_is_decided_in_this_method": false}, "notes_on_the_results": {"notes": ["The remaining notes are on the crystal's structure and ground state.", "The magnetic order is undecided, since the lowest states are too close to rank with confidence. DFT often gives a metal weak moments that the real one lacks, so this one's may not be real."]}, "run_times": {"this_property": ["Our DFT code, r²SCAN single point with Bader charges (16 atoms, 1,152 k-points, spin-polarised): 3.4 min on 16 vCPUs (Intel Xeon)."]}}